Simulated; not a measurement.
{"material": "amorphous Si₀.₉Al₀.₁O₀.₄₃N₁.₀₁ on 4H-SiC", "family": "amorphous insulators on GaN and silicon carbide", "design": {"channel": "4H-SiC", "host": "Si", "guest": "Al", "share": 0.1, "nitrogen": 0.7}, "what": "band alignment of amorphous Si₀.₉Al₀.₁O₀.₄₃N₁.₀₁ on 4H-SiC(0001)", "method": "The line-up is the mean of 10 stacks in r²SCAN, and the insulator's edges are the median of 6 vibrating cells in dielectric-dependent PBE0. All were quenched with the learned potential PET-MAD. The channel's edges are HSE06's, with spin–orbit coupling. The code is our DFT code, but for the channel's lattice and spin–orbit shift and the permittivity, which are VASP's. The interfaces are abrupt, with no interlayer. A stack has a gap if r²SCAN gives it over 0.3 eV at its one k-point. The others are averaged in, and the barriers are unsound if they are the majority. The optical permittivity is from r²SCAN in VASP.", "check_against_measurements": {"summary": "Barriers for holes were compared with 18 photoemission values from three groups, mostly of simple oxides on GaN. A change of insulator within one group's values was 0.63 eV off, against 1.03 eV for predicting no change, but among the metal oxides alone it was hardly better than predicting no change. Barriers for electrons failed the same check (1.6 eV off, no better than no change), and oxynitrides, the interface's own dipole and the other properties are unchecked.", "properties": {"barrier for holes": {"bar": "missed, with an error in a change of 0.63 eV, where 0.5 was allowed and predicting no change gives 1.03", "least_change_taken_as_resolved": "0.65 eV"}}, "failed": {"barrier for electrons": "an error in a change of 1.63 eV, against a bar of 0.50 and 1.60 for predicting no change"}}, "known_limit": "Against 12 measured cases on GaN and SiC, ten of this method's conduction edges were within about 0.8 eV, as often high as low. MgO's was about 3 eV too low, and that of an oxide of Al and Ti 1.5 eV too high. So a change in the barrier for electrons between insulators was no better than predicting none.", "caveats": ["By our own rule, a cell is partly crystallised if its cations' strongest Bragg peak is over half a perfect crystal's. Glassy ones have 0.15 to 0.4 of it, and some lie between.", "The hybrid's gaps of these glasses can miss those of real films by about 2 eV either way. Silica's is 9.9 eV against a measured 8.9 (Afanas'ev and Stesmans, 2000), and MgO's barriers on GaN are 2.3 eV for holes and 0.1 for electrons, against a measured 1.2 and 2.8 (Supardan and colleagues, 2019)."], "percent_of_stacks_with_a_gap": 90.0, "channel_gap_ev": 3.137, "values": {"electron_barrier_ev": 1.694, "hole_barrier_ev": 0.698, "insulator_gap_ev": 5.529, "density_g_cm3": 2.609, "optical_permittivity": 3.268}, "standard_errors_of_sampling": {"electron_barrier_ev": 0.28, "hole_barrier_ev": 0.201, "insulator_gap_ev": 0.247, "density_g_cm3": 0.026, "optical_permittivity": 0.038}, "partly_crystallised_but_counted_with_the_rest": {"stacks": "0 of 10", "cells_of_the_glass": "0 of 6"}, "definitions": "The barrier for holes is the channel's valence edge less the insulator's, and that for electrons is the insulator's conduction edge less the channel's. By our own rule, the glass's valence edge passes over one filled level for every 20 anions, which in oxides usually puts it 0.2 to 0.7 eV under the highest, and with nitrogen can put it further. Its conduction edge passes over up to as many empty levels that are spread over fewer than ten atoms.", "run_times": ["r²SCAN and HSE06 on the channel's crystal in our DFT code (8 atoms): 8 s on 16 vCPUs (Intel Xeon).", "melt, quench and vibrations of the glass with PET-MAD, 6 runs (127 atoms): 2,326 to 2,972 s each on 4 vCPUs (AMD EPYC).", "r²SCAN relaxation of the glass in our DFT code, 6 runs (127 atoms): 97 to 188 s each on 16 vCPUs (AMD EPYC, Intel Xeon).", "levels of the glass in our DFT code, once with HSE06 and twice with dielectric-dependent PBE0, 6 runs (127 atoms): 137 to 743 s each on 16 vCPUs (AMD EPYC, Intel Xeon).", "melt and quench of the insulator on the channel with PET-MAD, 10 runs (299 atoms): 619 to 1,753 s each on 16 vCPUs (AMD EPYC, Intel Xeon).", "r²SCAN relaxation of the stack in our DFT code, 10 runs (395 atoms): 147 to 484 s each on 16 vCPUs (Intel Xeon)."]}